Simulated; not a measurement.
{"property": "hyperfine couplings of a paramagnetic defect, as ESR and ENDOR would see them", "host": "β-Si₃N₄", "formula": "Si3N4", "defect": "Pd on a site of Si", "symbol": "Pd_Si", "charge": -1, "spin_S": "3/2", "method": "Every coupling is calculated by DFT, and not measured, in the plane-wave PAW program VASP 6.6.1 (a patched build), with the tensors as in Szász, Hornos, Marsman and Gali (Phys. Rev. B 88, 075202). Each is under its method's name: the screened hybrid HSE06; DD-PBE0, an unscreened hybrid with a share of 1/ε∞ = 0.248 of exact exchange (with ε∞ from r²SCAN in our DFT code); the meta-GGA r²SCAN; or the GGA PBEsol. With less exact exchange a trapped carrier tends to spread further. The cell has 168 sites, on r²SCAN's lattice from our DFT code, with the Γ point alone, a cutoff of 400 eV and the PAW files N, Pd_sv_GW and Si_GW. The starting structure and the spin came from an earlier search over sites, shapes and spins, in r²SCAN and HSE06 in our DFT code. HSE06 relaxed it at that spin, aiming at forces under 0.05 eV/Å. Each method was then made self-consistent at that one structure and spin, from HSE06's orbitals. The contact term includes VASP's perturbative term for the core's polarisation at N and Pd, which VASP finds with a GGA's potential in every method. It leaves out the frozen core's polarisation at Si. No quadrupole coupling is given for Pd, as the field gradient there depends too much on the PAW file or on spin–orbit coupling. No zero-field splitting is given, since this method can't give one for spins on heavier atoms or on separate anions. The calculation is scalar-relativistic, with no spin–orbit coupling, and so has no g shift and no orbital term. It has no vibrations either. Nuclear spins, moments and abundances are from EasySpin's table, after Stone (IAEA INDC(NDS)-0658 and 0650).", "lab_check": "For transition-metal guests' own nuclei, the method missed its check against 28 measured couplings: HSE06's median error in a coupling's size was 39%, with 8 within 30%. DD-PBE0's was 39%, r²SCAN's 51% and PBEsol's 48%. Even the 16 d³ and d⁵ ions of V to Fe, which have little orbital moment, were all too small in size in HSE06, by 30 to 57%. The 5 d⁷ and d⁸ ions of Co, Ni and Cu, whose orbital term is left out, were all too large, by 15 to 216%. For nuclei other than transition-metal guests' own, the method passed its check against 73 measured couplings of 45 centres: HSE06's median error in a coupling's size was 7%, with 65 within 30%. DD-PBE0's was 7%, r²SCAN's 10% and PBEsol's 19%. HSE06's median error in 16 measured quadrupole couplings' sizes was 8%, and 58 of 71 centres had the point group of their source's model. Signs weren't checked, and many of the measured values were read from abstracts or from others' tables. Another 8 measured centres have no finished calculation.", "known_error": "In tests in HSE06 on a few centres, the largest coupling of the atom with the most spin changed by up to 7% in a cell twice as large (5 centres, in SiC, AlN, Si₃N₄ and HfO₂), by up to 3% with a higher cutoff and finer grids (9 centres), and by under 1% when relaxed further (10). In the first two of those tests, weaker couplings changed by up to 11% and 6%. All of those were at the Γ point. For five more centres in smaller cells of InGaZnO₄, In₂O₃ and ZnO, three of them at a mean-value point, the higher cutoff and finer grids changed none by over 4%. In narrower gaps the spin reaches further, and the errors are larger: for Se⁺ in Si, in PBEsol, 512 sites on a mesh changed the nearest Si's coupling by about 20%, and a weaker one by over a factor of two. Each PAW file was tested on a few small radicals or free ions, against all-electron X2C in PySCF in the same functional, with the coupling's operator by our own code. Each isotope below has VASP's error in a for the worst test with s-like spin, and for the worst with pure p or d spin, whose a comes from polarisation alone, where there was such a test. Those errors are percentages of the all-electron HSE06 value, and a positive one lies on the side away from zero. With p or d spin, much of r²SCAN's and PBEsol's difference from HSE06 in a is this error in the core's treatment, so b and the atoms' spins compare the functionals more fairly. The field gradients weren't tested in that way. Quadrupole couplings of B, Zn, Ga, Ge and In may be somewhat off. Searching 47 defects again, with three times the random moves, found a state that was over 0.1 eV lower at 5 of their 154 stable charges (3%), all in oxides.", "definitions": "Couplings are for H = S·A·I, with the state's whole spin S, and include the sign of the isotope's magnetic moment. The isotropic part a is the contact term. The axial part b is half of the dipolar principal value of largest size, so an axial tensor has a + 2b along its axis and a − b across it. At g = 2, 28.0 MHz splits a line by 1 mT. Vzz is the electric field gradient's principal value of largest size, and η is |Vxx − Vyy|/|Vzz|. In the methods other than HSE06, b and Vzz are from the principal values whose axes lie nearest to HSE06's. An atom's spin is the net spin, in electrons, of all the space that is nearer to it than to any other atom, so a vacancy's is shared among its neighbours. The parts by angular momentum are those within its PAW sphere, which misses much of a diffuse orbital and can take in some of a neighbour's. Places are in Å from the defect's middle. They and the axes are in the Cartesian frame of the primitive cell below. A small v is a vacancy.", "notes": ["Another state, with S = 1/2, was relaxed too, and in HSE06 lies 0.05 eV above this one, which is too close to tell which is the ground state.", "Spin lies in the d shell of Pd. Except in high-spin d⁵ and octahedral d³, the missing orbital term can change its couplings by up to a factor of three, or even their sign."], "structure_in_HSE06": {"in_words": "One Pd lies on a 4-fold site of Si, with 4 N at 1.95 to 2.03 Å.", "atoms_as_element_x_y_z_spin": ["Pd 0.00 0.00 0.00 1.55", "N 0.36 1.92 0.00 0.37", "N -0.80 -0.71 1.70 0.25", "N -0.80 -0.71 -1.70 0.25", "N 1.84 -0.84 0.00 0.26"]}, "spin_on_all_atoms_by_element": {"HSE06": {"N": 1.32, "Pd": 1.55, "Si": 0.13}, "DD-PBE0": {"N": 1.32, "Pd": 1.55, "Si": 0.13}, "r²SCAN": {"N": 1.39, "Pd": 1.48, "Si": 0.13}, "PBEsol": {"N": 1.45, "Pd": 1.38, "Si": 0.18}}, "isotopes": {"¹⁰⁵Pd": {"I": "5/2", "γ/2π_MHz/T": -1.959, "Q_barn": 0.66, "natural_abundance_percent": 22.33, "tests_on_radicals": {"with pure d spin": {"all_electron_a_in_HSE06_MHz": 134, "VASP's_error_percent": {"HSE06": 2, "r²SCAN": 11, "PBEsol": 0}}}}, "¹⁴N": {"I": "1", "γ/2π_MHz/T": 3.078, "Q_barn": 0.02044, "natural_abundance_percent": 99.632, "tests_on_radicals": {"with s-like spin": {"all_electron_a_in_HSE06_MHz": 127, "VASP's_error_percent": {"HSE06": 2, "r²SCAN": 13, "PBEsol": 5}}, "with pure p spin": {"all_electron_a_in_HSE06_MHz": 26.2, "VASP's_error_percent": {"HSE06": 6, "r²SCAN": 67, "PBEsol": 22}}, "VASP's_error_in_b_in_HSE06_percent": 3}}, "²⁹Si": {"I": "1/2", "γ/2π_MHz/T": -8.465, "natural_abundance_percent": 4.6832, "tests_on_radicals": {"with s-like spin": {"all_electron_a_in_HSE06_MHz": -416, "VASP's_error_percent": {"HSE06": 1, "r²SCAN": -5, "PBEsol": 2}}, "with pure p spin": {"all_electron_a_in_HSE06_MHz": -145, "VASP's_error_percent": {"HSE06": 3, "r²SCAN": -15, "PBEsol": 8}}, "VASP's_error_in_b_in_HSE06_percent": -1}}}, "about_the_shells": "No symmetry was imposed on the runs. The approximate point group has those of the crystal's operations that keep the nearby atoms within 0.07 Å (0.2 Å in a flexible network, if its bonds match), and the main spins and their couplings within 15%, in HSE06 or on a mesh if one was run. Spins and tensors are averaged over it, since the supercell and its k-point often have less symmetry than the defect. Where they split like nuclei by more than that, the group found is too low. A shell is the nuclei of one element that lie about as far from the defect's middle and whose principal values match within about 5% of the largest, by symmetry or by chance. Its values are their mean, and its place, neighbours and axis are those of one of them. Only the defect's own atoms, those with the most spin and the most strongly coupled are given, and none that lies nearly as close to the defect's image in the next cell. The values are for one frozen structure, whose spin can be gathered on fewer atoms than ESR finds. A real centre that hops or tunnels between like distortions shows their average, and one on another of the host's sites may differ.", "approximate_point_group": "Cs", "shells": [{"nucleus": "¹⁰⁵Pd", "count": 1, "role": "the defect's own and the one with the most spin in HSE06", "place_Å": "0.00 0.00 0.00", "neighbours": "4 N at 1.95 to 2.03 Å", "spin_on_each_atom": {"HSE06": 1.551, "DD-PBE0": 1.554, "r²SCAN": 1.478, "PBEsol": 1.376}, "spin_in_its_sphere_in_HSE06": {"s": -0.002, "p": 0.058, "d": 1.378, "f": 0.002}, "isotropic_a_MHz": {"HSE06": 62.3, "DD-PBE0": 64.1, "r²SCAN": 59.4, "PBEsol": 27.0}, "core's_part_of_a_in_HSE06_MHz": 18.0, "axial_b_MHz": {"HSE06": -6.46, "DD-PBE0": -6.47, "r²SCAN": -5.9, "PBEsol": -6.17}, "principal_values_in_HSE06_MHz": [73.3, 64.2, 49.4], "axis_of_b_in_HSE06": "0.15 0.99 0.00"}, {"nucleus": "¹⁴N", "count": 1, "place_Å": "1.84 -0.84 0.00", "from_the_nearest_atom_with_the_most_spin_Å": 2.03, "neighbours": "2 Si at 1.68 Å and 1 Pd at 2.03 Å", "spin_on_each_atom": {"HSE06": 0.258, "DD-PBE0": 0.258, "r²SCAN": 0.27, "PBEsol": 0.281}, "spin_in_its_sphere_in_HSE06": {"s": 0.022, "p": 0.165}, "isotropic_a_MHz": {"HSE06": 19.1, "DD-PBE0": 19.0, "r²SCAN": 20.2, "PBEsol": 16.2}, "core's_part_of_a_in_HSE06_MHz": -3.93, "axial_b_MHz": {"HSE06": 2.62, "DD-PBE0": 2.62, "r²SCAN": 2.62, "PBEsol": 2.47}, "principal_values_in_HSE06_MHz": [24.3, 18.0, 14.9], "axis_of_b_in_HSE06": "0.98 -0.21 0.00", "quadrupole_coupling_eQVzz/h_MHz": {"HSE06": -2.13, "DD-PBE0": -2.13, "r²SCAN": -2.0, "PBEsol": -1.87}, "η_in_HSE06": 0.38}, {"nucleus": "¹⁴N", "count": 1, "place_Å": "0.36 1.92 0.00", "from_the_nearest_atom_with_the_most_spin_Å": 1.95, "neighbours": "2 Si at 1.68 Å and 1 Pd at 1.95 Å", "spin_on_each_atom": {"HSE06": 0.367, "DD-PBE0": 0.367, "r²SCAN": 0.378, "PBEsol": 0.384}, "spin_in_its_sphere_in_HSE06": {"s": 0.017, "p": 0.239}, "isotropic_a_MHz": {"HSE06": 13.3, "DD-PBE0": 13.2, "r²SCAN": 15.2, "PBEsol": 10.0}, "core's_part_of_a_in_HSE06_MHz": -6.04, "axial_b_MHz": {"HSE06": -3.12, "DD-PBE0": -3.12, "r²SCAN": -3.21, "PBEsol": -3.09}, "principal_values_in_HSE06_MHz": [18.6, 14.3, 7.06], "axis_of_b_in_HSE06": "0.98 -0.17 0.00", "quadrupole_coupling_eQVzz/h_MHz": {"HSE06": -1.45, "DD-PBE0": -1.46, "r²SCAN": -1.33, "PBEsol": -1.03}, "η_in_HSE06": 0.68}, {"nucleus": "¹⁴N", "count": 2, "place_Å": "-0.80 -0.71 1.70", "from_the_nearest_atom_with_the_most_spin_Å": 2.01, "neighbours": "2 Si at 1.66 to 1.67 Å and 1 Pd at 2.01 Å", "spin_on_each_atom": {"HSE06": 0.251, "DD-PBE0": 0.251, "r²SCAN": 0.257, "PBEsol": 0.253}, "spin_in_its_sphere_in_HSE06": {"s": 0.013, "p": 0.16}, "isotropic_a_MHz": {"HSE06": 10.5, "DD-PBE0": 10.5, "r²SCAN": 11.7, "PBEsol": 7.88}, "core's_part_of_a_in_HSE06_MHz": -3.98, "axial_b_MHz": {"HSE06": 3.18, "DD-PBE0": 3.18, "r²SCAN": 3.19, "PBEsol": 2.83}, "principal_values_in_HSE06_MHz": [16.8, 8.04, 6.54], "axis_of_b_in_HSE06": "-0.41 -0.30 0.86", "quadrupole_coupling_eQVzz/h_MHz": {"HSE06": -2.17, "DD-PBE0": -2.17, "r²SCAN": -2.04, "PBEsol": -1.93}, "η_in_HSE06": 0.58}, {"nucleus": "¹⁴N", "count": 1, "place_Å": "-2.44 1.63 0.00", "from_the_nearest_atom_with_the_most_spin_Å": 2.94, "neighbours": "3 Si at 1.75 Å", "spin_on_each_atom": {"HSE06": 0.039, "DD-PBE0": 0.039, "r²SCAN": 0.042, "PBEsol": 0.047}, "spin_in_its_sphere_in_HSE06": {"s": 0.002, "p": 0.025}, "isotropic_a_MHz": {"HSE06": 2.06, "DD-PBE0": 2.06, "r²SCAN": 2.44, "PBEsol": 2.06}, "core's_part_of_a_in_HSE06_MHz": -0.64, "axial_b_MHz": {"HSE06": 0.78, "DD-PBE0": 0.78, "r²SCAN": 0.82, "PBEsol": 0.84}, "principal_values_in_HSE06_MHz": [3.62, 1.33, 1.24], "axis_of_b_in_HSE06": "0.77 -0.64 0.00", "quadrupole_coupling_eQVzz/h_MHz": {"HSE06": -2.15, "DD-PBE0": -2.16, "r²SCAN": -2.08, "PBEsol": -1.98}, "η_in_HSE06": 0.05}, {"nucleus": "²⁹Si", "count": 1, "place_Å": "-1.10 2.75 0.00", "from_the_nearest_atom_with_the_most_spin_Å": 2.96, "neighbours": "4 N at 1.68 to 1.75 Å", "spin_on_each_atom": {"HSE06": 0.011, "DD-PBE0": 0.011, "r²SCAN": 0.011, "PBEsol": 0.016}, "spin_in_its_sphere_in_HSE06": {"s": -0.001, "d": 0.006}, "isotropic_a_MHz": {"HSE06": 2.19, "DD-PBE0": 2.14, "r²SCAN": 2.55, "PBEsol": 0.63}, "axial_b_MHz": {"HSE06": 0.4, "DD-PBE0": 0.4, "r²SCAN": 0.39, "PBEsol": 0.41}, "principal_values_in_HSE06_MHz": [2.98, 1.93, 1.64], "axis_of_b_in_HSE06": "0.00 0.00 1.00"}, {"nucleus": "²⁹Si", "count": 1, "place_Å": "1.97 2.38 0.00", "from_the_nearest_atom_with_the_most_spin_Å": 3.09, "neighbours": "4 N at 1.68 to 1.74 Å", "spin_on_each_atom": {"HSE06": 0.014, "DD-PBE0": 0.014, "r²SCAN": 0.014, "PBEsol": 0.019}, "spin_in_its_sphere_in_HSE06": {"s": -0.001, "p": 0.002, "d": 0.008}, "isotropic_a_MHz": {"HSE06": 2.19, "DD-PBE0": 2.16, "r²SCAN": 2.36, "PBEsol": 0.69}, "axial_b_MHz": {"HSE06": -0.43, "DD-PBE0": -0.43, "r²SCAN": -0.41, "PBEsol": -0.41}, "principal_values_in_HSE06_MHz": [2.7, 2.54, 1.32], "axis_of_b_in_HSE06": "1.00 0.07 0.00"}, {"nucleus": "¹⁴N", "count": 1, "place_Å": "1.83 4.10 0.00", "from_the_nearest_atom_with_the_most_spin_Å": 4.49, "neighbours": "3 Si at 1.72 to 1.73 Å", "spin_on_each_atom": {"HSE06": 0.024, "DD-PBE0": 0.023, "r²SCAN": 0.028, "PBEsol": 0.029}, "spin_in_its_sphere_in_HSE06": {"s": 0.002, "p": 0.016}, "isotropic_a_MHz": {"HSE06": 1.63, "DD-PBE0": 1.63, "r²SCAN": 1.96, "PBEsol": 1.57}, "core's_part_of_a_in_HSE06_MHz": -0.39, "axial_b_MHz": {"HSE06": 0.46, "DD-PBE0": 0.45, "r²SCAN": 0.53, "PBEsol": 0.51}, "principal_values_in_HSE06_MHz": [2.54, 1.19, 1.17], "axis_of_b_in_HSE06": "0.75 0.66 0.00", "quadrupole_coupling_eQVzz/h_MHz": {"HSE06": -2.25, "DD-PBE0": -2.26, "r²SCAN": -2.16, "PBEsol": -2.06}, "η_in_HSE06": 0.2}], "agreement_between_methods": {"about": "Each is against HSE06. The overlap is 1 − Σ|s − s′|/Σ(|s| + |s′|) over all atoms, and is 1 where their spins are the same. The counts and the mean are over the shells above that have a principal value of 5 MHz or more in HSE06, and the mean is of the changes' sizes, in the principal value whose axis lies nearest to that of HSE06's largest. DD-PBE0 has nearly HSE06's share of exact exchange in this host, so their agreement is little test.", "DD-PBE0": {"overlap_of_the_atoms'_spins": 1.0, "shells_with_the_same_sign_of_a": "4 of 4", "same_strongest_shell": true, "mean_change_in_the_largest_principal_value_percent": 1}, "r²SCAN": {"overlap_of_the_atoms'_spins": 0.98, "shells_with_the_same_sign_of_a": "4 of 4", "same_strongest_shell": true, "mean_change_in_the_largest_principal_value_percent": 7}, "PBEsol": {"overlap_of_the_atoms'_spins": 0.94, "shells_with_the_same_sign_of_a": "4 of 4", "same_strongest_shell": true, "mean_change_in_the_largest_principal_value_percent": 27}}, "host_crystal": {"space_group": "P6_3/m", "primitive_cell_Å": ["0.0000 0.0000 -2.9061", "3.8027 -6.5865 0.0000", "-7.6055 0.0000 0.0000"], "supercell_matrix": [[0, 2, 1], [0, 1, -1], [-4, -1, 0]], "nearest_image_Å": 13.2}, "run_times": ["a rough start in PBEsol or PBEsol+U, an HSE06 relaxation, and the couplings in HSE06 and then in the three other methods, in VASP (168 atoms): 3,467 s on 16 vCPUs (AMD EPYC).", "a rough start in PBEsol or PBEsol+U and an HSE06 relaxation of the other state, in VASP (168 atoms): 1,391 s on 16 vCPUs (AMD EPYC)."]}